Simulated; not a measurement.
{"formula": "Pb2CuNpS5", "space_group": "Cmc2_1", "property": "band gap", "method": {"name": "HSE06, without phonons or spin–orbit coupling", "program": "dft", "known_error": "We have no test on such magnets, and in our tests on four magnetic dioxides of actinides HSE06 missed the measured gap by 0.3 eV on average."}, "notes": ["The least direct gap is taken within one spin.", "HSE06's band edges were sought on its k-mesh, at points where the ground state's bands lie at or near their edges, and where its own levels pointed to a narrower gap. So a place that symmetry doesn't fix is usually taken from those bands, and is only rough.", "Spin–orbit coupling, which is left out, splits a partly filled f shell, and may change this gap markedly.", "Coordinates of k are in the reciprocal axes of the conventional cell.", "The remaining notes are on the crystal's structure and ground state.", "A partly filled 5f shell has several states in r²SCAN, and a calculation can end in one that is up to 0.1 eV per atom above the lowest, with another gap and another ranking of the magnetic orders.", "The ground state's moments on neptunium are the spins alone, without the orbital moments that spin–orbit coupling brings. The real moments on neptunium, and their order, may be quite different, or they may vanish.", "r²SCAN puts the filled 5f levels of neptunium too high and the empty ones too low, so the real gap may be much wider than r²SCAN's.", "r²SCAN can choose the wrong magnetic order, or give one to a crystal that really has none."], "caution": "The crystal's structure or ground state is in some doubt; see the notes after the results.", "structure": {"cell": {"a": 3.959, "b": 16.921, "c": 12.682}, "sites": [["Pb", "4a", 0, 0.0857, 0], ["Pb", "4a", 0, 0.1251, 0.3397], ["Cu", "4a", 0, 0.4345, 0.2382], ["Np", "4a", 0, 0.2007, 0.6424], ["S", "4a", 0, 0.0477, 0.6443], ["S", "4a", 0, 0.2903, 1.0021], ["S", "4a", 0, 0.3037, 0.2833], ["S", "4a", 0, 0.3543, 0.6646], ["S", "4a", 0, 0.4963, 0.8913]], "relaxed_in": "r²SCAN", "starting_structure": "a calculated one from the Alexandria database"}, "values": {"band_gap_eV": 0.47, "gap_type": "indirect", "valence_top_at": "near k = (0, 0.78, 0)", "conduction_bottom_at": "zone-boundary point k = (0.5, 0.5, 0)", "least_direct_gap_eV": 0.86, "least_direct_gap_at": "near k = (0, 0.78, 0)", "band_gap_with_spin_orbit_eV": null}, "ground_state": {"method": "r²SCAN", "program": "dft", "energy_above_hull_meV_per_atom": 49, "band_gap_eV": 0.28, "band_gap_with_spin_orbit_eV": 0.24, "magnetic_order": "ferromagnetic", "kind_of_order_is_decided_in_this_method": false}, "notes_on_the_results": {"notes": ["Both edges belong to the majority spin.", "HSE06 with spin–orbit coupling isn't set up here for magnets. The change that the coupling makes in r²SCAN would leave a gap of 0.43 eV, but what it does to this partly filled shell there needn't hold in HSE06.", "The remaining notes are on the crystal's structure and ground state.", "The magnetic order is undecided, since the lowest states are too close to rank with confidence.", "The magnetic order is in doubt, since the runs that ranked the orders may have filled the orbitals differently."]}, "run_times": {"this_property": ["HSE06 single point with band energies, 5 runs (18 atoms, 20 k-points, spin-polarised): from 13 min to 22 min (both of those: bands at 3 k-points) on 16 vCPUs (Intel Xeon), summing to 94 min.", "PBEsol+U single point, 2 runs (18 atoms, 10 k-points, spin-polarised): 84 s to 7.6 min each on 4 vCPUs (Intel Xeon).", "PBEsol+U search for the lowest filling of the orbitals (18 atoms, 10 k-points, spin-polarised, light settings): 24 min on 4 vCPUs (Intel Xeon).", "Together these used 27 vCPU-hours."]}}